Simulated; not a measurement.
{"formula": "CaLaPt", "space_group": "Amm2", "property": "orbital make-up of the electronic states", "method": {"name": "r²SCAN, with Löwdin's projections of the states", "program": "our DFT code", "known_error": "In our tests on 61 crystals, our DFT code and VASP agreed within 0.05 eV on a centre and 1 point on a share nine times in ten, but another choice of orbitals often changes a share by 10 to 60% of itself, and typically moves a centre by 0.1 eV, or by 0.3 for an early metal's d and 0.7 for a metal's p."}, "notes": ["Our DFT code projects the states on free atoms' orbitals, made orthogonal by Löwdin's method, and our own script averages over energy, so counts and shares are approximate.", "A shell's centre is the mean energy of the middle 80% of its filled states, over all its element's atoms, and its marks are the means around their 10% and 90% points. Its count includes its share of the bonds, so a formally empty shell has one too.", "Energies are from the Fermi level, and states are counted down to −12 eV, or −17 for La 5d. A shell may have gaps between its marks, so its centre is a mean and needn't be a level. Weight in a distant band can pull a mark far out, and the centre too.", "Densities of states are of both spins, and are converged to about 5%, except beside narrow peaks and in dips. Those at the Fermi level are averaged over about 0.1 eV, so beside a steep edge they take in its tail.", "The rest of the states lies in shells that aren't named, such as most elements' outer s, or in no orbital, as between the atoms. Most metals' empty p shells aren't projected on, so their neighbours' counts and shares take in part of that weight.", "The empty d shell of Ca is projected on for the shares, and not for the counts.", "The d shells of Ca and La are wide enough to take in part of the neighbours' states, so their weight in the filled states and at the Fermi level can be too high.", "The f shell of La is empty in the free atom, so its count is mixed in from other states, and its weight in the filled states and at the Fermi level depends much on the projection.", "These states are calculated without spin–orbit coupling, which would split Pt 5d."], "caution": "The crystal's structure or ground state is in some doubt; see the notes after the results.", "structure": {"cell": {"a": 4.415, "b": 3.843, "c": 11.106}, "sites": [["Ca", "2a", 0, 0, 0], ["La", "2b", 0.5, 0, 0.2587], ["Pt", "2a", 0, 0, 0.727]], "relaxed_in": "r²SCAN", "starting_structure": "a calculated one from the Alexandria database"}, "values": {"filled_shells": {"La 5d": {"electrons_per_atom": 2.4, "centre_eV": -2.31, "lower_mark_eV": -4.3, "upper_mark_eV": -0.3}, "La 4f": {"electrons_per_atom": 0.2, "centre_eV": -2.48, "lower_mark_eV": -3.9, "upper_mark_eV": -0.2}, "Pt 5d": {"electrons_per_atom": 9.0, "centre_eV": -3.55, "lower_mark_eV": -4.1, "upper_mark_eV": -3.0}}, "states_at_the_fermi_level_per_eV_per_atom": 0.76, "mean_states_per_eV_per_atom_in_ranges_from_the_fermi_level": {"−1.5 to 0 eV": 0.56, "−0.3 to 0 eV": 0.61, "0 to 0.3 eV": 0.81, "0 to 1.5 eV": 1.11}, "shares_at_the_fermi_level_percent": {"La 5d": 42, "Ca 3d": 22, "La 4f": 5, "Pt 5d": 5, "the rest": 26}, "states_at_the_fermi_level_per_eV_per_atom_of_its_element": {"Ca 3d": 0.51, "La 5d": 0.97, "La 4f": 0.12, "Pt 5d": 0.1}}, "ground_state": {"method": "r²SCAN", "program": "our DFT code", "energy_above_hull_meV_per_atom": 71, "magnetic_order": "none"}, "notes_on_the_results": {"notes": ["Within 1.5 eV of the Fermi level the density of states, per eV and atom and averaged over about 0.1 eV, is highest (1.99) at the upper end of that range. Within 1.5 eV of the Fermi level it is lowest (0.39) at −0.65 eV.", "The remaining notes are on the crystal's structure and ground state.", "Another structure of this formula, one from Alexandria in space group P4/mmm, lies 63 meV per atom below the crystal."]}, "run_times": {"this_property": ["Our DFT code, r²SCAN single point with density of states, 2 runs (3 atoms, 800 k-points, 4,860-point k-mesh for the density of states): 2.3 min each on 4 vCPUs (Intel Xeon).", "Of these, the runs added for the analysis of the shells (methods run: r²SCAN) used 9.1 vCPU-minutes.", "Of these, the runs added for the analysis of the Fermi level (methods run: r²SCAN) used 9.1 vCPU-minutes.", "A calculation may also rest on runs that weren't added for it."]}}